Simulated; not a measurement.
{"property": "capture of carriers at a defect's level", "host": "monoclinic HfO₂", "formula": "HfO2", "space_group": "P2_1/c", "defect": "C on a site of O next to Sr on a site of Hf", "symbol": "C_O–Sr_Hf", "level": "(+2/+1)", "lies_on": "site 2 of O's 2 kinds (3 Hf at a mean 2.08 Å in the crystal)", "method": "Every value is calculated by DFT, and not measured, in our plane-wave PAW DFT code. Each is under its method's name: the screened hybrid HSE06; DD-r²SCAN, which is r²SCAN with a share of 1/ε∞ = 0.22 of unscreened exact exchange; the middle-range hybrid HISS; or plain r²SCAN, whose gap is too narrow. The cell has 144 sites, on r²SCAN's lattice, with one mean-value k-point and smooth cutoffs centred on 510 eV (HSE06 and HISS) and 540 eV (DD-r²SCAN and r²SCAN). Each charge's start came from a search of many sites, shapes and spins in r²SCAN and HSE06, on an earlier build. HSE06 relaxed those starts. To find two states that a downhill path joins, one charge's structure is then given the other charge and relaxed. Each method relaxed both states at those spins, and followed each along the line through the minima, with closed shells kept unpolarised. Lower electronic states were searched for at both minima's structures, and not at the other points. The points take a looser SCF tolerance than the default, which moved a test's energy by under 0.2 meV. Where the carrier leaves its orbital on the defect, the difference of the two curves is extended as a straight line. Levels have Kumagai and Oba's correction (Phys. Rev. B 89, 195205), and count from that method's own band edges. The ions beyond the cell are added, as a second vibration that a point charge displaces, to the relaxation energies, Huang–Rhys factors, light, barriers and cross-sections. Cross-sections follow Alkauskas, Yan and Van de Walle (Phys. Rev. B 90, 075202), on each method's anharmonic curves. All take HSE06's electron–phonon coupling with the bands within 26 meV of the edge, uncorrected for the cell's charge, and a point charge's Sommerfeld factor at HSE06's harmonic mean mass. That analysis is by our own code. There is no spin–orbit coupling, dispersion term, vibrational entropy or narrowing of the gap by vibrations.", "lab_check": {"result": "This kind missed most of the marks that were set before it was compared with measurements. Only its levels passed. The figures are HSE06's, mostly for Si, Ge and GaN, and no gate oxide or silicon nitride was checked.", "levels": "Passed in HSE06 and DD-r²SCAN, and missed in the other two. 55 of 57 were found, and missed by 0.13 eV on average (10% of the gap), and by up to 0.67. DD-r²SCAN's missed by 0.13, HISS's by 0.18 and r²SCAN's by 0.28. Differences within a host missed by 0.14 eV, which is 90% of their mean size, though those over 0.2 eV had the right sign in 93% of pairs. The only three in oxides (Ga₂O₃ and ZnO) were all about 0.4 eV too shallow (34 to 71% of their depth). HSE06's gaps of GaN and AlN are 8% too narrow, and the other hybrids' 5 to 16% too wide. Oxides' gaps may be further off.", "relaxation_energies": "Missed. 20 were too large by 0.17 eV on average (53% of the measured mean), as an offset and not a factor, and the other hybrids' were larger still. In GaN about 0.07 eV of that comes from how the measured ones are defined. Changes within a host were good to 28%, and those over 0.1 eV had the right sign in 96% of pairs. Ten phonon energies were 37% too low, largely as they leave out the ions beyond the cell.", "light": "Missed. All 16 energies were too low, by 0.45 eV on average (17%; DD-r²SCAN's missed by 12% and HISS's by 11%) and by up to 1.3 in ZnO, though changes over 0.2 eV within a host all had the right sign. Ten widths in GaN were within 11% on average, but their order was unreliable.", "cross_sections": "Missed badly. 30 of 44 got a value. The 16 that release under three times their relaxation energy were off by a median factor of 10, and by up to 10⁵. The other 14 were off by a median factor of about 6,000, and by up to 10¹⁰ or more, nearly all too low, as were all 7 at attractive centres.", "barriers": "Missed. The cross-sections' own had a value for only 11, which missed by 0.02 eV on average, or as much as their size. Of the 16 classical barriers on the curves, 8 were under 0.1 eV, and the rest were 0.12 to 2.3 eV. So a high barrier or a small cross-section here doesn't show that the real capture is slow."}, "known_error": "A random sample, of 69 levels of 25 defects, was repeated in HSE06 in a cell about twice as large, at one k-point. In gaps over 2 eV the levels moved by 0.3% of the gap on average, the relaxation energies by 1.5% of their mean and the barriers by 5% of theirs. In narrower gaps those were 1.3%, 7% and 27%, the last mostly in a few cases. Cross-sections typically moved under twofold, but at worst by over 10⁵ (in Ge). By the later, fuller set of those repeats, about one in nine distances between the minima, and one in seven Huang–Rhys factors, moved by 10% or more. Searching 26 crossings in all coordinates changed their barriers by about 20% of their mean, and lowered 5 by over 0.1 eV. In a small cell, VASP's HSE06 repeated 172 sums of the two relaxation energies to 0.3% of their mean in the wider gaps, and to 0.5% in the narrower. In one more it ended in another electronic state, and was 55% higher. A barrier that rests on an extended curve is rough. Searching 61 defects again, with three times the random moves, found a lower state at 7 of their 183 stable charges (4%).", "definitions": "Q is the mass-weighted distance along the straight line from the higher charge's minimum (x = 0) to the lower's (x = 1). A charge's relaxation energy is its energy at the other's structure above its own minimum. Its phonon energy is from the cell's curvature along Q about that minimum, and its Huang–Rhys factor counts the phonons in its relaxation. A barrier on the curves is the least classical energy at which the two states meet, with the carrier at its band's edge. Tunnelling or a crossing off the line can make a real activation energy far lower, and a repulsive centre's field adds to it. Marcus's is (released − λ)²/4λ, for the mean relaxation energy λ, where the two are within twofold. A capture is inverted if it releases more than the final charge's relaxation energy. Light's energies are vertical ones, between the level and that band's edge. They're given where they lie in the gap and both charges keep the carrier on the defect, and don't show that it glows. A width is at half height, for a Gaussian. It takes one vibration along the line for all those in the cell, and so is narrower than they would give wherever soft and stiff ones both take part. A cross-section is for direct capture by many phonons alone, into one final structure, and is the coefficient over √(3kT/m), with the density-of-states mass. It leaves out capture through excited or hydrogen-like states, other vibrations, Auger capture and light, so a real one can be far larger. The carrier is taken to be in its band, though many oxides trap holes by themselves. A host's atom between the sites, with an empty site beside it, has sometimes just swung aside by about 1 Å, with its bonds whole. A small v is a vacancy.", "notes_with_values_in_HSE06_unless_they_name_another_method": ["In this host HSE06 traps a hole with no defect, about 0.11 eV from its band's edge. So a defect binds one only by as much as its level is deeper than that.", "Some of these results are doubtful; see the notes after them."], "band_gap_eV": {"HSE06": 5.72, "DD-r²SCAN": 6.58, "HISS": 6.58, "r²SCAN": 4.59}, "level_above_valence_band_eV": {"HSE06": 3.64, "DD-r²SCAN": 4.0, "HISS": 4.21, "r²SCAN": 2.77}, "distance_between_the_minima_u½Å": {"HSE06": 2.61, "DD-r²SCAN": 2.56, "HISS": 2.57, "r²SCAN": 2.53}, "longest_move_of_an_atom_Å": {"HSE06": 0.18, "DD-r²SCAN": 0.17, "HISS": 0.17, "r²SCAN": 0.18}, "part_of_each_relaxation_energy_from_ions_beyond_the_cell_eV": 0.28, "states": [{"charge": 2, "net_spin_μB": 0, "structure_in_HSE06": "One C lies between the sites, with 2 O at 1.29 to 1.33 Å and 2 Hf at 2.38 to 2.58 Å. One Sr lies 0.33 Å from a 7-fold site of Hf, with 7 O at 2.26 to 3.03 Å. A 3-fold site of O is empty, 3.75 Å from the C and 1.78 Å from the Sr. Those two atoms are 2.99 Å apart.", "relaxation_energy_eV": {"HSE06": 1.61, "DD-r²SCAN": 1.66, "HISS": 1.72, "r²SCAN": 1.5}, "phonon_energy_meV": {"HSE06": 39, "DD-r²SCAN": 41, "HISS": 41, "r²SCAN": 39}, "Huang_Rhys_factor": {"HSE06": 37.0, "DD-r²SCAN": 37.0, "HISS": 38.0, "r²SCAN": 34.0}}, {"charge": 1, "net_spin_μB": 1, "structure_in_HSE06": "One C lies between the sites, with 2 O at 1.38 to 1.44 Å and 2 Hf at 2.35 to 2.37 Å. One Sr lies on a 7-fold site of Hf, with 7 O at 2.28 to 3.05 Å. A 3-fold site of O is empty, 3.72 Å from the C and 1.80 Å from the Sr. Those two atoms are 2.98 Å apart.", "relaxation_energy_eV": {"HSE06": 1.34, "DD-r²SCAN": 1.41, "HISS": 1.45, "r²SCAN": 1.24}, "phonon_energy_meV": {"HSE06": 40, "DD-r²SCAN": 41, "HISS": 42, "r²SCAN": 39}, "Huang_Rhys_factor": {"HSE06": 30.0, "DD-r²SCAN": 31.0, "HISS": 31.0, "r²SCAN": 28.0}}], "electron_capture": {"reaction": "C_O–Sr_Hf(+2) + e⁻ → C_O–Sr_Hf(+1)", "centre": "attractive", "energy_released_eV": {"HSE06": 2.08, "DD-r²SCAN": 2.58, "HISS": 2.36, "r²SCAN": 1.81}, "barrier_rests_on_an_extended_curve_in": "HSE06, DD-r²SCAN, HISS and r²SCAN", "Marcus's_barrier_eV": {"HSE06": 0.06, "DD-r²SCAN": 0.18, "HISS": 0.09, "r²SCAN": 0.04}, "emitted_light_eV": {"HSE06": 0.73, "DD-r²SCAN": 1.17, "HISS": 0.91, "r²SCAN": 0.57}, "its_width_at_0_K_eV": {"HSE06": 0.52, "DD-r²SCAN": 0.55, "HISS": 0.56}, "absorbed_light_that_frees_the_carrier_eV": {"HSE06": 3.69, "DD-r²SCAN": 4.24, "HISS": 4.08, "r²SCAN": 3.32}, "doubts_on_the_cross_section": "A value over 2.7e-14 cm² passes what s-wave scattering allows at 300 K, so it only shows that the capture is very fast.", "direct_multiphonon_cross_section_at_300_K_cm²": {"HSE06": 1.6e-14, "DD-r²SCAN": 2.7e-16, "HISS": 5e-15, "r²SCAN": 4.4e-14}, "its_range_among_the_hybrids_in_decades": 1.8, "in_HSE06": {"coupling_eV_per_u½Å": 0.034, "coupling_taken_at": "C_O–Sr_Hf(+1)", "Sommerfeld_factor_at_300_K": 21.0, "coefficient_at_300_K_cm³_per_s": 1.5e-07, "cross_section_cm²": {"150 K": 1.6e-14, "450 K": 2e-14}, "its_activation_energy_near_300_K_eV": 0.01}}, "hole_capture": {"reaction": "C_O–Sr_Hf(+1) + h⁺ → C_O–Sr_Hf(+2)", "centre": "repulsive", "energy_released_eV": {"HSE06": 3.64, "DD-r²SCAN": 4.0, "HISS": 4.21, "r²SCAN": 2.77}, "Marcus's_barrier_eV": {"HSE06": 0.79, "DD-r²SCAN": 0.99, "HISS": 1.09, "r²SCAN": 0.36}, "emitted_light_eV": {"HSE06": 2.03, "DD-r²SCAN": 2.34, "HISS": 2.49, "r²SCAN": 1.27}, "its_width_at_0_K_eV": {"HSE06": 0.66, "DD-r²SCAN": 0.68, "HISS": 0.7, "r²SCAN": 0.63}, "absorbed_light_that_frees_the_carrier_eV": {"HSE06": 4.98, "DD-r²SCAN": 5.41, "HISS": 5.67, "r²SCAN": 4.01}, "doubts_on_the_cross_section": "With the coupling at C_O–Sr_Hf(+1) instead, HSE06 gives under 1e-24 cm².", "direct_multiphonon_cross_section_at_300_K_cm²": {"HSE06": 2.7e-23, "DD-r²SCAN": "under 1e-24", "HISS": "under 1e-24", "r²SCAN": 1e-19}, "in_HSE06": {"coupling_eV_per_u½Å": 0.055, "coupling_taken_at": "C_O–Sr_Hf(+2)", "Sommerfeld_factor_at_300_K": 0.0014, "coefficient_at_300_K_cm³_per_s": 1.8e-16, "cross_section_cm²": {"150 K": "under 1e-24", "450 K": 9.7e-22}, "its_activation_energy_near_300_K_eV": 0.21}}, "agreement_between_methods": {"the_level_lies": {"in the gap's upper half": "HSE06, DD-r²SCAN, HISS and r²SCAN"}, "the_lower_barrier_on_the_curves_is": {"the electron's": "HSE06, DD-r²SCAN, HISS and r²SCAN"}, "the_electron's_capture_is": {"inverted": "HSE06, DD-r²SCAN, HISS and r²SCAN"}, "the_hole's_capture_is": {"inverted": "HSE06, DD-r²SCAN, HISS and r²SCAN"}, "range_of_λ_among_the_hybrids_as_percent_of_its_mean": 7}, "atoms_in_HSE06": {"orbital_that_takes_the_carrier": "By Löwdin's projections at x = 0.5 and one k-point, which can make like atoms differ, it has 52% on C1 (mostly p), 10% on Hf4 (mostly d), 9% on O1 (mostly p) and 8% on O2 (mostly p), and 1% on the half of the atoms that is furthest from the defect.", "bonds_and_near_distances_that_change_most_Å_from_+2_to_+1": ["Hf4–C1 2.579 → 2.372", "O1–Hf6 2.430 → 2.243", "O2–Hf5 2.308 → 2.159", "O2–C1 1.332 → 1.435", "O1–C1 1.290 → 1.381", "O1–Hf4 2.168 → 2.088"], "columns": "atom | place at x = 0, in Å from the defect's middle | move to x = 1, in Å | moments at x = 0 and 1, in μB | Bader charges likewise", "nearest_atoms": ["C1 | -0.04 2.16 0.28 | 0.13 0.00 0.04 | 0.00 0.48 | 1.21 0.57", "Sr1 | -0.76 -0.68 -0.30 | 0.01 0.06 -0.02 | 0.00 0.01 | 1.61 1.61", "O1 | 0.30 1.39 -0.69 | -0.04 0.05 -0.15 | 0.00 0.10 | -1.35 -1.33", "O2 | 0.60 3.32 0.15 | -0.01 0.16 -0.08 | 0.00 0.10 | -1.34 -1.30", "O3 | 2.75 -1.91 0.79 | 0.01 -0.03 0.01 | 0.00 0.00 | -1.43 -1.43", "O4 | -1.76 -2.04 -1.80 | 0.01 0.01 0.00 | 0.00 0.00 | -1.39 -1.39", "Hf1 | 2.09 -3.17 -0.78 | 0.00 -0.01 0.00 | 0.00 0.00 | 2.73 2.73", "O5 | -2.14 -2.09 0.99 | 0.01 0.00 -0.01 | 0.00 0.00 | -1.39 -1.39", "O6 | 1.07 -2.08 -2.27 | 0.01 -0.01 0.00 | 0.00 0.00 | -1.40 -1.40", "Hf2 | 1.61 -0.75 2.14 | 0.00 -0.01 0.00 | 0.00 0.00 | 2.70 2.70", "Hf3 | -1.29 1.74 2.27 | 0.05 0.01 -0.04 | 0.00 0.01 | 2.74 2.73", "O7 | -0.09 0.12 1.86 | -0.03 -0.07 0.03 | 0.00 0.01 | -1.33 -1.34", "O8 | -2.07 3.33 0.95 | -0.01 0.00 0.00 | 0.00 0.02 | -1.38 -1.39", "O9 | -1.99 0.71 -1.98 | -0.04 0.00 -0.01 | 0.00 0.00 | -1.40 -1.40", "Hf4 | 2.31 2.21 -0.78 | -0.10 -0.03 0.05 | 0.00 0.12 | 2.73 2.69", "Hf5 | -1.08 4.85 -0.25 | 0.02 -0.02 -0.01 | 0.00 0.02 | 2.76 2.76", "Hf6 | -0.52 1.82 -2.93 | 0.01 0.00 0.03 | 0.00 0.02 | 2.77 2.77"]}, "curves_in_HSE06": {"columns": "x | Q in u½Å | the cell's energy in eV above its own minimum, of C_O–Sr_Hf(+2) | of C_O–Sr_Hf(+1). Brackets mark a point that the curve leaves out, as one charge's electrons are changing their state there or before it, and a dash one that wasn't obtained.", "points": ["-1.51 | -3.95 | 2.596 | –", "-1.09 | -2.86 | 1.390 | –", "-0.70 | -1.83 | 0.588 | –", "-0.33 | -0.86 | 0.133 | (1.568)", "0.00 | 0.00 | 0.000 | 1.057", "0.25 | 0.65 | 0.080 | 0.636", "0.50 | 1.31 | 0.326 | 0.298", "0.75 | 1.96 | 0.742 | 0.078", "1.00 | 2.61 | 1.330 | 0.000", "1.34 | 3.50 | 2.390 | 0.154", "1.66 | 4.35 | 3.673 | 0.610", "2.00 | 5.22 | 5.195 | 1.406", "2.34 | 6.12 | (6.860) | 2.603"]}, "host_crystal": {"primitive_cell_Å": ["5.1136 0.0000 -0.0068", "0.0000 5.1816 0.0000", "-0.8647 0.0000 5.2237"], "supercell_matrix": [[-1, 2, -1], [1, 2, 1], [2, -1, -1]], "nearest_image_Å": 12.4, "means_over_directions_in_r²SCAN": {"optical_permittivity": 4.55, "static_permittivity": 17.6, "mean_longitudinal_optical_phonon_meV": 83}, "masses_of_one_band_and_valley_in_HSE06": {"electron": {"density_of_states": 1.6, "harmonic_mean": 1.3}, "hole": {"density_of_states": 3.1, "harmonic_mean": 2.7}}}, "notes_on_the_results": {"notes_with_values_in_HSE06_unless_they_name_another_method": ["In C_O–Sr_Hf(+2), C has left its site.", "This C_O–Sr_Hf(+1) lies 0.40 eV above the lowest that was found at that charge, and so is metastable. The level between the two charges' lowest states is at 3.24 eV from the valence band's edge.", "In C_O–Sr_Hf(+1), C has left its site."]}, "run_times": ["HSE06 relaxation and search for lower electronic states in our DFT code, 4 runs (144 atoms): 32 to 41 s each on one H100.", "HSE06 in our DFT code: both charges' relaxations, the points of both curves, and the searches for lower electronic states (144 atoms): 250 s on one H100.", "HSE06 relaxation of the perfect supercell, and band edges in the primitive cell, in our DFT code (144 atoms): 19 s on one H200.", "HSE06 electron–phonon couplings with the band edges in our DFT code (144 atoms): 166 s on one H100.", "DD-r²SCAN in our DFT code: both charges' relaxations, the points of both curves, and the searches for lower electronic states (144 atoms): 262 s on one H100.", "DD-r²SCAN relaxation of the perfect supercell, and band edges in the primitive cell, in our DFT code (144 atoms): 17 s on one H200.", "HISS in our DFT code: both charges' relaxations, the points of both curves, and the searches for lower electronic states (144 atoms): 272 s on one H100.", "HISS relaxation of the perfect supercell, and band edges in the primitive cell, in our DFT code (144 atoms): 49 s on one H200.", "r²SCAN in our DFT code: both charges' relaxations, the points of both curves, and the searches for lower electronic states (144 atoms): 1,335 s on 32 vCPUs (Intel Xeon 6975P-C).", "r²SCAN relaxation of the perfect supercell, and band edges in the primitive cell, in our DFT code (144 atoms): 20 s on 32 vCPUs (AMD EPYC)."]}